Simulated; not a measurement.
{"reaction": "SiH3Me → SiH2Me + H", "what": "Loss of H from methylsilane as a radical, in the gas", "ligands": {"Me": "methyl"}, "about": "Each species is calculated as one uncharged molecule in vacuum, in its lowest form found, whatever its form in a real solid, liquid or vapour. Molecules are chosen to fill series, and some have never been made.", "series": ["Loss of H from MH3Me as a radical, in the gas", "Loss of X from SiMeX3 as a radical, in the gas", "Loss of H from SiH3Z as a radical, in the gas", "Loss of H from SiHₙMe₄₋ₙ as a radical, in the gas"], "method": {"program": "The DFT code, in Gaussian basis sets, with all electrons and scalar relativity (X2C).", "structures": "Shapes, conformers and spins were searched with the learned potential OrbMol-v2. The lowest few of each spin were then relaxed in PBE0-D3(BJ), which also gave the harmonic vibrations. That used x2c-TZVPPall on C and H, and the energies' basis on other atoms.", "energies": "Single points on those structures, each with a search for lower electronic states, in x2c-TZVPPall (quadruple zeta from K on) with added diffuse functions, and with no counterpoise correction. Open shells are unrestricted, and so is a singlet where that lowers it. Each species has the spin that is lowest in ωB97M-V, which is the main method. ωB97M(2) is a double hybrid.", "CCSD(T)": "On restricted Hartree–Fock orbitals, in x2c-TZVPPall, plus MP2's change on going to x2c-QZVPPall with added diffuse functions. Hf to Hg instead have cc-pwCVTZ-PP and cc-pwCVQZ-PP, with core potentials. The valence is correlated, with any shells just under it, and the rest is frozen. It isn't extrapolated to a complete basis.", "thermal_terms": "An ideal gas at 1 bar, of rigid rotors with PBE0-D3(BJ)'s unscaled harmonic vibrations. The entropy of modes under about 100 cm⁻¹ is damped by Grimme's formula. Only one conformer counts, so entropies and free energies of floppy molecules are rough. All the methods share these terms, and the spin–orbit shift.", "charges_and_bond_orders": "Intrinsic charges and spin populations come from the DFT code's own form of intrinsic atomic orbitals, and bond orders are Wiberg–Mayer indices in similar orbitals.", "spin_orbit_coupling": "Only degenerate radicals' first-order lowering is counted, from their PBE0 orbitals, or for a free atom from the DFT code's built-in PBE atom."}, "check_against_measurements": "On 36 measured main-group bond enthalpies (nearly all to H, halogens or alkyls, and none of them to Ga or In), ωB97M-V is off by a mean of 10 kJ/mol (3.1%), and passes the marks that were set beforehand. Its changes between like molecules are 18% off, and 40 of the 40 clear ones have the right sign. The other methods' mean errors are PBE0-D3(BJ) 4.7% on 39, r²SCAN-D4 5.4% on 39, ωB97M(2) 3.3%, CCSD(T) 3.3% on 38. Cases that the two ωB97M functionals were probably fitted to don't count for those.", "check_of_the_search": "Of 139 random reactions that were searched again, with 2.5 times the effort and other random starts, 0 of 263 species and 2 of 32 saddles came out over 4 kJ/mol lower. The largest fall in a barrier was 41 kJ/mol (13%). The reaction enthalpies moved by a mean of 0.1 kJ/mol (0.04%). That leaves out 1 whose repeat hadn't ended.", "products_less_reactants": {"enthalpy_at_298_K_kJ_per_mol": {"ωB97M-V": 390.9, "PBE0-D3(BJ)": 368.0, "r²SCAN-D4": 369.2, "ωB97M(2)": 389.9, "CCSD(T)": 387.6}, "agreement": "The 5 values agree on its sign. They span 23 kJ/mol, or 6% of ωB97M-V's.", "its_parts_kJ_per_mol": {"ωB97M-V electronic energy": 410.1, "spin–orbit shift": 0.0, "PBE0-D3(BJ) zero-point energy": -25.3, "heating to 298 K": 6.0}, "PBE0-D3(BJ)_entropy_at_298_K_J_per_mol_K": 127, "ωB97M-V_Gibbs_energy_at_1_bar_kJ_per_mol": {"298 K": 353, "500 K": 326, "700 K": 299}, "D3(BJ)_dispersion's_part_of_PBE0's_value_kJ_per_mol": 0.8}, "the_broken_bond_in_PBE0-D3(BJ)": {"ligand": "H", "distances_Å": {"Si–H": 1.487}, "bond_order": 0.96, "relaxed_force_constant_N_per_m": 280, "ligand's_intrinsic_charge_e": -0.13, "ligand's_Bader_charge_e": -0.68, "electronic_energy_to_part_the_unrelaxed_fragments_kJ_per_mol": 387, "their_relaxation_afterwards_kJ_per_mol": {"the rest": 0, "the ligand": 0}}, "ceilings_on_the_rate": {"method": "A rough ceiling, as no path was searched: the equilibrium constant, times the rate at which the two products would rejoin if every collision of hard spheres 5 Å across did so, and at most kT/h. A barrier to rejoining, a change of spin or the need to line up makes the real rate lower, perhaps by powers of ten. It's the forward rate alone, in the high-pressure limit, so a small molecule at a reactor's pressure can be far slower, and a surface far faster. The rates aren't checked against measurements, and an error of 10 kJ/mol changes one 8-fold at 300 °C. The methods share their entropies, whose error can be tenfold too, and isn't in the spread.", "200 °C": {"log10_of_the_rate_per_s": {"ωB97M-V": -25.8, "PBE0-D3(BJ)": -23.3, "r²SCAN-D4": -23.5, "ωB97M(2)": -25.7, "CCSD(T)": -25.5}, "spread_across_methods_in_powers_of_ten": 2.5, "in_ωB97M-V": {"set_by": "the products' parting", "ΔH_kJ_per_mol": 393, "log10_of_the_prefactor_of_exp(−ΔH/RT)_per_s": 17.6}}, "300 °C": {"log10_of_the_rate_per_s": {"ωB97M-V": -18.3, "PBE0-D3(BJ)": -16.2, "r²SCAN-D4": -16.3, "ωB97M(2)": -18.2, "CCSD(T)": -18.0}, "spread_across_methods_in_powers_of_ten": 2.1, "in_ωB97M-V": {"set_by": "the products' parting", "ΔH_kJ_per_mol": 394, "log10_of_the_prefactor_of_exp(−ΔH/RT)_per_s": 17.6}}, "400 °C": {"log10_of_the_rate_per_s": {"ωB97M-V": -13.0, "PBE0-D3(BJ)": -11.2, "r²SCAN-D4": -11.3, "ωB97M(2)": -12.9, "CCSD(T)": -12.7}, "spread_across_methods_in_powers_of_ten": 1.8, "in_ωB97M-V": {"set_by": "the products' parting", "ΔH_kJ_per_mol": 395, "log10_of_the_prefactor_of_exp(−ΔH/RT)_per_s": 17.7}}}, "species": [{"species": "SiH3Me", "name": "methylsilane", "formula": "CH6Si", "spin": "singlet", "starts_relaxed": {"by the learned potential": 16, "by DFT, until clearly higher": 3}, "in_PBE0-D3(BJ)": {"bonds_to_the_centre": [{"ligand": "H", "count": 3, "distances_Å": {"Si–H": 1.487}, "bond_order": 0.96, "relaxed_force_constant_N_per_m": 280, "ligand's_intrinsic_charge_e": -0.13}, {"ligand": "Me", "count": 1, "distances_Å": {"Si–C": 1.87}, "bond_order": 0.95, "relaxed_force_constant_N_per_m": 289, "ligand's_intrinsic_charge_e": -0.27}], "angles_degrees": {"C–Si–H": [111], "H–Si–H": [108]}, "centre's_charge_e": {"intrinsic": 0.65, "Bader": 2.72}, "dipole_moment_D": 0.82, "highest_filled_level_eV": -9.23, "orbital_gap_eV": 9.03, "zero_point_energy_kJ_per_mol": 159.6, "entropy_at_298_K_J_per_mol_K": 255, "strongest_harmonic_infrared_bands_[cm⁻¹,km/mol]": [[515, 17], [880, 124], [934, 200], [951, 71], [2213, 326]], "atoms_Å": "Si 0.000 0.000 0.000; H 0.834 -1.147 -0.449; H -0.952 0.337 -1.092; H -0.787 -0.435 1.185; C 1.072 1.473 0.422; H 1.771 1.227 1.223; H 1.650 1.793 -0.446; H 0.460 2.315 0.752"}}, {"species": "SiH2Me", "name": "dihydrido(methyl)silicon", "formula": "CH5Si", "spin": "doublet", "⟨S²⟩_in_ωB97M-V": 0.751, "starts_relaxed": {"by the learned potential": 24, "by DFT, until clearly higher": 3}, "in_PBE0-D3(BJ)": {"bonds_to_the_centre": [{"ligand": "H", "count": 2, "distances_Å": {"Si–H": 1.49}, "bond_order": 0.96, "relaxed_force_constant_N_per_m": 274, "ligand's_intrinsic_charge_e": -0.12}, {"ligand": "Me", "count": 1, "distances_Å": {"Si–C": 1.874}, "bond_order": 0.97, "relaxed_force_constant_N_per_m": 278, "ligand's_intrinsic_charge_e": -0.25}], "angles_degrees": {"C–Si–H": [112], "H–Si–H": [109]}, "centre's_charge_e": {"intrinsic": 0.48, "Bader": 2.03}, "centre's_intrinsic_spin_population": 0.97, "dipole_moment_D": 0.93, "highest_filled_level_eV": -5.9, "orbital_gap_eV": 3.8, "zero_point_energy_kJ_per_mol": 134.4, "entropy_at_298_K_J_per_mol_K": 268, "strongest_harmonic_infrared_bands_[cm⁻¹,km/mol]": [[835, 62], [881, 39], [927, 87], [2180, 77], [2203, 137]], "atoms_Å": "Si 0.000 0.000 0.000; H -0.576 -1.369 -0.120; H -0.558 0.869 -1.074; C -0.290 0.729 1.703; H 0.146 0.094 2.476; H -1.361 0.822 1.901; H 0.158 1.720 1.781"}}, {"species": "H", "name": "hydrogen atom", "formula": "H", "smiles": "[H]", "spin": "doublet", "⟨S²⟩_in_ωB97M-V": 0.75}], "run_times": ["search over shapes, conformers and spins, with the learned potential OrbMol-v2, 2 runs (7 to 8 atoms): 17 to 19 s each on 4 vCPUs (AMD EPYC).", "PBE0-D3(BJ) relaxations and vibrations, in the DFT code, 3 runs (1 to 8 atoms): 4 to 44 s each on 4 vCPUs (AMD EPYC, Intel Xeon).", "single points in four functionals, with PBE0's charges and bond orders, in the DFT code, 3 runs (1 to 8 atoms): 7 to 31 s each on 4 vCPUs (AMD EPYC, Intel Xeon).", "CCSD(T) in a triple-zeta basis, and MP2 in a quadruple-zeta one, in the DFT code (8 atoms): 5 s on 8 vCPUs (AMD EPYC).", "CCSD(T) in a triple-zeta basis, and MP2 in a quadruple-zeta one, in the DFT code, 2 runs (1 to 7 atoms): 2 to 18 s each on 4 vCPUs (AMD EPYC).", "PBE0-D3(BJ) single points of the two unrelaxed fragments, in the DFT code (7 atoms): 4 s on 4 vCPUs (AMD EPYC)."]}